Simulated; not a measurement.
{"material": "amorphous Ge₀.₆Hf₀.₄O₁.₂₂N₀.₅₂ on 4H-SiC", "family": "amorphous insulators on GaN and silicon carbide", "design": {"channel": "4H-SiC", "host": "Ge", "guest": "Hf", "share": 0.4, "nitrogen": 0.3}, "what": "band alignment of amorphous Ge₀.₆Hf₀.₄O₁.₂₂N₀.₅₂ on 4H-SiC(0001)", "method": "The line-up is the mean of 10 stacks in r²SCAN, and the insulator's edges are the median of 5 vibrating cells in dielectric-dependent PBE0. All were quenched with the learned potential PET-MAD. The channel's edges are HSE06's, with spin–orbit coupling. The code is our DFT code, but for the channel's lattice and spin–orbit shift and the permittivity, which are VASP's. The interfaces are abrupt, with no interlayer. A stack has a gap if r²SCAN gives it over 0.3 eV at its one k-point. The others are averaged in, and the barriers are unsound if they are the majority. The optical permittivity is from r²SCAN in VASP.", "check_against_measurements": {"summary": "Barriers for holes were compared with 18 photoemission values from three groups, mostly of simple oxides on GaN. A change of insulator within one group's values was 0.63 eV off, against 1.03 eV for predicting no change, but among the metal oxides alone it was hardly better than predicting no change. Barriers for electrons failed the same check (1.6 eV off, no better than no change), and oxynitrides, the interface's own dipole and the other properties are unchecked.", "properties": {"barrier for holes": {"bar": "missed, with an error in a change of 0.63 eV, where 0.5 was allowed and predicting no change gives 1.03", "least_change_taken_as_resolved": "0.65 eV"}}, "failed": {"barrier for electrons": "an error in a change of 1.63 eV, against a bar of 0.50 and 1.60 for predicting no change"}}, "known_limit": "Against 12 measured cases on GaN and SiC, ten of this method's conduction edges were within about 0.8 eV, as often high as low. MgO's was about 3 eV too low, and that of an oxide of Al and Ti 1.5 eV too high. So a change in the barrier for electrons between insulators was no better than predicting none.", "caveats": ["By our own rule, a cell is partly crystallised if its cations' strongest Bragg peak is over half a perfect crystal's. Glassy ones have 0.15 to 0.4 of it, and some lie between.", "The hybrid's gaps of these glasses can miss those of real films by about 2 eV either way. Silica's is 9.9 eV against a measured 8.9 (Afanas'ev and Stesmans, 2000), and MgO's barriers on GaN are 2.3 eV for holes and 0.1 for electrons, against a measured 1.2 and 2.8 (Supardan and colleagues, 2019)."], "percent_of_stacks_with_a_gap": 60.0, "channel_gap_ev": 3.137, "values": {"electron_barrier_ev": 0.391, "hole_barrier_ev": 1.209, "insulator_gap_ev": 4.737, "density_g_cm3": 6.144, "optical_permittivity": 3.86}, "standard_errors_of_sampling": {"electron_barrier_ev": 0.125, "hole_barrier_ev": 0.107, "insulator_gap_ev": 0.062, "density_g_cm3": 0.125, "optical_permittivity": 0.086}, "partly_crystallised_but_counted_with_the_rest": {"stacks": "0 of 10", "cells_of_the_glass": "0 of 5"}, "definitions": "The barrier for holes is the channel's valence edge less the insulator's, and that for electrons is the insulator's conduction edge less the channel's. By our own rule, the glass's valence edge passes over one filled level for every 20 anions, which in oxides usually puts it 0.2 to 0.7 eV under the highest, and with nitrogen can put it further. Its conduction edge passes over up to as many empty levels that are spread over fewer than ten atoms.", "run_times": ["r²SCAN and HSE06 on the channel's crystal in our DFT code (8 atoms): 8 s on 16 vCPUs (Intel Xeon).", "melt, quench and vibrations of the glass with PET-MAD, 6 runs (110 atoms): 1,644 to 1,852 s each on 4 vCPUs (AMD EPYC, Intel Xeon).", "r²SCAN relaxation of the glass in our DFT code, with no result: 1,956 s on 16 vCPUs (Intel Xeon).", "r²SCAN relaxation of the glass in our DFT code, 5 runs (110 atoms): 235 to 1,003 s each on 16 vCPUs (AMD EPYC, Intel Xeon).", "levels of the glass in our DFT code, once with HSE06 and twice with dielectric-dependent PBE0, 5 runs (110 atoms): 436 to 1,195 s each on 16 vCPUs (AMD EPYC, Intel Xeon).", "melt and quench of the insulator on the channel with PET-MAD, 10 runs (288 atoms): 1,057 to 2,010 s each on 16 vCPUs (AMD EPYC, Intel Xeon).", "r²SCAN relaxation of the stack in our DFT code, 10 runs (384 atoms): 260 to 846 s each on 16 vCPUs (AMD EPYC, Intel Xeon)."]}